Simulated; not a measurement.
{"formula": "NiCu", "space_group": "R-3m", "property": "orbital make-up of the electronic states", "method": {"name": "r²SCAN, with Löwdin's projections of the states", "program": "our DFT code", "known_error": "In our tests on 61 crystals, our DFT code and VASP agreed within 0.05 eV on a centre and 1 point on a share nine times in ten, but another choice of orbitals often changes a share by 10 to 60% of itself, and typically moves a centre by 0.1 eV, or by 0.3 for an early metal's d and 0.7 for a metal's p."}, "notes": ["Our DFT code projects the states on free atoms' orbitals, made orthogonal by Löwdin's method, and our own script averages over energy, so counts and shares are approximate.", "A shell's centre is the mean energy of the middle 80% of its filled states, over all its element's atoms, and its marks are the means around their 10% and 90% points. Its count includes its share of the bonds, so a formally empty shell has one too.", "Energies are from the Fermi level, and states are counted down to −12 eV. A shell may have gaps between its marks, so its centre is a mean and needn't be a level. Weight in a distant band can pull a mark far out, and the centre too.", "Densities of states are of both spins, and are converged to about 5%, except beside narrow peaks and in dips. Those at the Fermi level are averaged over about 0.1 eV, so beside a steep edge they take in its tail.", "The rest of the states lies in shells that aren't named, such as most elements' outer s, or in no orbital, as between the atoms. Most metals' empty p shells aren't projected on, so their neighbours' counts and shares take in part of that weight.", "The remaining notes are on the crystal's structure and ground state.", "r²SCAN can give a metal moments that are too large, or that the real one lacks, and can choose the wrong order."], "caution": "The crystal's structure or ground state is in some doubt; see the notes after the results.", "structure": {"cell": {"a": 2.488, "c": 24.491}, "sites": [["Ni", "6c", 0, 0, 0.1265], ["Cu", "6c", 0, 0, 0.376]], "relaxed_in": "r²SCAN", "starting_structure": "a calculated one from the Alexandria database"}, "values": {"filled_shells": {"Ni 3d": {"electrons_per_atom": 8.8, "centre_eV": -2.16, "lower_mark_eV": -4.2, "upper_mark_eV": -0.7}, "Cu 3d": {"electrons_per_atom": 9.8, "centre_eV": -3.06, "lower_mark_eV": -4.7, "upper_mark_eV": -1.6}}, "states_at_the_fermi_level_per_eV_per_atom": 1.0, "mean_states_per_eV_per_atom_in_ranges_from_the_fermi_level": {"−1.5 to 0 eV": 1.42, "−0.3 to 0 eV": 0.74, "0 to 0.3 eV": 0.89, "0 to 1.5 eV": 0.45}, "shares_at_the_fermi_level_percent": {"Ni 3d": 80, "Cu 3d": 8, "the rest": 12}, "states_at_the_fermi_level_per_eV_per_atom_of_its_element": {"Ni 3d": 1.6, "Cu 3d": 0.15}}, "ground_state": {"method": "r²SCAN", "program": "our DFT code", "energy_above_hull_meV_per_atom": 30, "magnetic_order": "antiferromagnetic", "kind_of_order_is_decided_in_this_method": false}, "notes_on_the_results": {"notes": ["Within 1.5 eV of the Fermi level the density of states, per eV and atom and averaged over about 0.1 eV, is highest (2.63) at −1.25 eV. Within 1.5 eV of the Fermi level it is lowest (0.28) at +1.40 eV.", "The remaining notes are on the crystal's structure and ground state.", "The magnetic order is undecided, since the lowest states are too close to rank with confidence."]}, "run_times": {"this_property": ["Our DFT code, r²SCAN single point with density of states (8 atoms, 16×16×16 k-mesh, 30×30×30 k-mesh for the density of states, spin-polarised): 2.8 min on 16 vCPUs (AMD EPYC)."]}}